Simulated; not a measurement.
{"material": "amorphous SiO₂/largely crystalline HfO₂ with an oxide layer of 50% Ca and 50% Pr", "family": "dipole layers between amorphous silica and largely crystalline hafnia", "design": {"dopant": "Pr", "codopant": "Ca", "share": 50}, "added_cations_1e14_per_cm2": {"Ca": 3.63, "Pr": 3.63}, "method": "Learned potentials made this structure. NEP89 quenched the two films, and PET-MAD relaxed them, and then, with every mass set to 25 u, melted the middle of the stack at 5000 K, held it at 3200 K for 4.5 ps, cooled it to 1400 K in 9 ps and then to 100 K, and relaxed it. r²SCAN in our DFT code at 500 eV (PAW, Γ point, dipole correction) then relaxed it for up to 12 steps, towards 0.12 eV/Å. Atoms tagged 0 stayed where the potentials put them, and those tagged 2 moved as one body. The undoped stacks' and crystalline oxides' values were calculated beforehand in our DFT code, with the same PAW files. A threshold shift is the vacuum step of a blank, which is the same stack with a layer of HfO₂, less this stack's. The learned potential is poor for open 4f shells, so it melted La in place of Pr, and only the DFT relaxation tells the two apart. There Pr is trivalent, with its 4f electrons held in the core, so their levels are left out of the gap.", "check_against_measurements": "This method missed its check: for six elements, differences between mean shifts were 0.32 V off, where 0.25 was allowed and predicting no change gives 0.44. That supports a large change's direction, and not its size. The other quantities are unchecked. No measured shift was compared for Ca. No measured shift was compared for Pr.", "limits": "There is no silicon channel, gate metal or fixed charge, and the layer was put at the interface by hand. The potentials have no explicit long-range electrostatics. PET-MAD's energies favour large dipoles more than r²SCAN's do, so it probably exaggerates differences between layers. The slab's free faces can set its gap. The melt's height is fixed by an assumed volume for each oxide, which the added thickness mostly repeats.", "note": "This is one small glass. Its step scatters from glass to glass by 0.6 to 1.2 V, depending on the layer, so only the mean of many is a prediction. A state's shares are as our DFT code divides it among the atoms, and another division would give other shares.", "caution": "Some of these results are doubtful; see the notes after them.", "zero_of_the_shifts": "The blank only adds HfO₂ to HfO₂, which should shift nothing, yet its vacuum step lies 0.26 ± 0.05 V from that of the stack with no layer, for an unknown cause. So the zero of these shifts is unsure by about that much, and those from the blank were mostly more negative than the measured ones.", "threshold_shift_of_all_cells_V": {"mean": -0.807, "standard_error": 0.086, "cells": 125, "mean_from_the_stack_with_no_layer": -0.549}, "r2SCAN": {"vacuum_step_hafnia_less_silica_eV": -0.765, "slab_gap_eV": 3.815, "highest_filled_state_shares": {"O": 0.94, "Si": 0.0, "Hf": 0.04, "Ca": 0.01, "Pr": 0.01}, "lowest_empty_state_shares": {"O": 0.49, "Si": 0.05, "Hf": 0.02, "Ca": 0.16, "Pr": 0.28}, "threshold_shift_V": -0.915, "largest_force_left_eV_per_angstrom": 0.07, "dopants": {"Ca": {"effective_coordination_number": 4.35, "oxygen_bond_angstrom": 2.315, "share_of_its_oxygens_on_Si": 0.78, "share_of_its_oxygens_on_Hf": 0.44}, "Pr": {"effective_coordination_number": 5.47, "oxygen_bond_angstrom": 2.401, "share_of_its_oxygens_on_Si": 0.44, "share_of_its_oxygens_on_Hf": 0.56}}, "Si_O_Si_bridges": 40, "oxygens_on_one_Si": 16, "O_O_bonds": 0}, "structure_from_the_learned_potentials": {"cell_angstrom": [10.5, 10.5, 29.0], "elements": "O O Si O O Si O Si Si O O O Si O O O O O O O O O O Si O O O O O Si Si O Si Si O O O O Si O O O O Si Si O Si Si Si O O Si Si O Si O O O Si O O O Si O Si O O Si O O O Si O O Hf O O O Hf O Hf O O O O O O Hf O O Hf O O O O O Hf O Hf O Hf O Hf O Hf Hf O Hf Hf Hf O Hf O O Hf O O Hf O Hf O Hf O O O O O O O O Hf Hf O Hf O O O O Hf O Hf O O O Ca O Ca O O O Pr O O Pr Pr O O O Pr Ca Ca O", "tags": "101110010000011110111100011001100101111000100010100000101101001000011010121221211211122112111121122211222212222121212122112212211112111222211212111111111111111111", "positions_angstrom": [[6.808, 7.014, 11.345], [4.267, 9.809, 8.887], [2.332, 1.584, 11.771], [10.156, 3.337, 13.842], [0.659, 1.979, 11.715], [1.011, 0.326, 6.839], [6.202, 9.382, 6.966], [7.044, 10.426, 12.397], [4.406, 6.244, 7.308], [1.91, 1.123, 5.738], [3.037, 5.492, 7.699], [6.726, 3.792, 5.278], [10.164, 8.204, 6.727], [1.154, 6.506, 10.005], [5.602, 9.875, 12.84], [8.105, 10.35, 13.604], [8.857, 3.189, 11.614], [7.624, 4.59, 7.697], [2.141, 9.182, 10.534], [3.477, 8.318, 12.666], [3.172, 2.702, 12.47], [2.741, 1.143, 10.242], [8.337, 10.475, 7.957], [10.288, 6.881, 9.268], [7.386, 8.302, 9.005], [1.853, 4.007, 9.441], [7.861, 9.455, 11.27], [5.408, 3.419, 7.56], [9.9, 5.67, 8.262], [2.148, 9.136, 12.188], [4.723, 8.718, 13.709], [10.489, 1.35, 7.545], [3.357, 1.663, 6.265], [1.788, 5.142, 10.622], [8.288, 2.269, 6.625], [0.644, 4.634, 11.708], [3.19, 5.483, 11.257], [7.222, 2.608, 15.634], [7.748, 7.954, 10.516], [9.252, 4.658, 5.775], [2.946, 2.609, 7.546], [0.332, 9.541, 6.114], [0.754, 8.69, 12.878], [2.288, 4.052, 7.874], [7.985, 3.82, 6.306], [8.599, 2.178, 9.261], [7.199, 3.089, 11.457], [4.647, 9.438, 7.346], [2.775, 10.225, 9.439], [0.233, 6.815, 6.092], [1.908, 10.267, 8.064], [6.268, 4.406, 8.55], [8.918, 1.454, 7.863], [4.84, 5.424, 5.942], [0.723, 3.3, 15.129], [10.433, 8.205, 8.341], [2.341, 0.202, 12.672], [6.512, 3.827, 10.092], [7.622, 9.087, 7.62], [9.25, 7.286, 10.481], [4.16, 0.255, 6.492], [5.475, 5.844, 8.517], [10.358, 3.344, 12.215], [4.175, 7.852, 7.098], [10.364, 5.351, 6.73], [8.543, 8.26, 6.567], [1.026, 4.237, 6.873], [5.811, 2.7, 16.355], [5.84, 2.712, 18.02], [4.233, 2.712, 5.348], [7.034, 1.403, 11.616], [5.255, 3.833, 5.964], [8.118, 4.48, 19.856], [6.717, 0.892, 23.661], [7.066, 2.677, 19.632], [6.72, 4.391, 23.671], [1.466, 0.89, 23.662], [2.786, 10.074, 17.61], [2.761, 9.632, 23.293], [2.832, 7.903, 19.251], [6.872, 6.165, 19.456], [9.487, 2.639, 21.902], [5.562, 0.95, 20.004], [8.038, 0.635, 19.388], [9.691, 0.737, 16.401], [9.158, 7.891, 23.714], [6.765, 6.138, 21.71], [4.298, 4.473, 18.201], [5.604, 4.372, 19.967], [6.762, 9.641, 21.704], [1.73, 6.238, 19.56], [0.378, 0.814, 20.072], [2.906, 4.521, 19.756], [5.702, 7.842, 20.119], [6.766, 2.648, 21.708], [0.358, 6.213, 17.919], [9.637, 4.367, 18.447], [1.514, 6.136, 21.71], [2.764, 2.635, 23.295], [6.718, 7.892, 23.663], [6.676, 9.591, 19.608], [8.497, 2.725, 18.154], [8.013, 9.638, 23.288], [4.234, 9.634, 21.902], [0.1, 0.889, 22.188], [8.014, 2.637, 23.292], [7.998, 8.101, 19.065], [8.014, 6.138, 23.295], [2.762, 6.133, 23.297], [0.099, 7.888, 22.189], [3.907, 7.885, 23.72], [4.273, 0.871, 18.235], [3.912, 4.384, 23.722], [0.517, 2.656, 18.298], [5.348, 7.886, 22.192], [0.387, 7.828, 20.076], [4.236, 6.136, 21.909], [9.737, 1.065, 18.343], [1.465, 7.885, 23.665], [0.102, 4.389, 22.192], [3.272, 2.651, 18.056], [1.649, 9.566, 19.537], [9.158, 0.886, 23.713], [9.485, 9.64, 21.896], [10.329, 4.032, 16.299], [3.906, 0.88, 23.715], [1.516, 2.645, 21.708], [2.896, 0.798, 19.8], [0.357, 4.523, 20.05], [4.147, 9.269, 15.088], [1.204, 5.963, 16.015], [5.353, 4.388, 22.196], [5.529, 6.115, 17.993], [1.938, 2.637, 19.655], [6.559, 3.886, 12.684], [4.238, 2.638, 21.908], [1.512, 9.636, 21.706], [9.162, 4.386, 23.715], [5.348, 0.886, 22.19], [5.612, 9.77, 17.923], [9.423, 7.778, 17.752], [1.469, 4.388, 23.67], [8.362, 5.893, 17.723], [9.486, 6.138, 21.906], [7.632, 0.277, 15.74], [5.582, 7.364, 13.911], [8.37, 4.489, 15.249], [1.48, 1.903, 15.238], [4.904, 4.014, 16.068], [4.92, 1.356, 16.13], [9.253, 7.99, 13.74], [8.897, 8.569, 16.018], [0.154, 9.515, 18.089], [1.214, 10.124, 15.82], [5.141, 5.745, 12.245], [2.838, 5.734, 17.444], [1.78, 7.808, 15.888], [9.985, 6.255, 14.886], [4.058, 7.955, 17.091], [9.333, 0.842, 10.717], [3.541, 2.665, 14.645], [1.917, 4.412, 14.887]]}, "structure_after_r2SCAN": {"cell_angstrom": [10.5, 10.5, 29.0], "elements": "O O Si O O Si O Si Si O O O Si O O O O O O O O O O Si O O O O O Si Si O Si Si O O O O Si O O O O Si Si O Si Si Si O O Si Si O Si O O O Si O O O Si O Si O O Si O O O Si O O Hf O O O Hf O Hf O O O O O O Hf O O Hf O O O O O Hf O Hf O Hf O Hf O Hf Hf O Hf Hf Hf O Hf O O Hf O O Hf O Hf O Hf O O O O O O O O Hf Hf O Hf O O O O Hf O Hf O O O Ca O Ca O O O Pr O O Pr Pr O O O Pr Ca Ca O", "tags": "101110010000011110111100011001100101111000100010100000101101001000011010121221211211122112111121122211222212222121212122112212211112111222211212111111111111111111", "positions_angstrom": [[6.853, 7.203, 11.503], [4.267, 9.809, 8.887], [2.481, 1.784, 11.549], [10.428, 3.329, 13.627], [0.81, 2.126, 11.432], [1.011, 0.326, 6.839], [6.202, 9.382, 6.966], [7.031, 10.534, 12.285], [4.406, 6.244, 7.308], [1.91, 1.123, 5.738], [3.037, 5.492, 7.699], [6.726, 3.792, 5.278], [10.164, 8.204, 6.727], [1.215, 6.589, 9.926], [5.539, 9.976, 12.472], [7.934, 10.348, 13.582], [8.988, 3.334, 11.515], [7.624, 4.59, 7.697], [1.992, 9.377, 10.47], [3.388, 8.485, 12.494], [3.332, 2.923, 12.188], [2.921, 1.254, 10.075], [8.337, 10.475, 7.957], [10.288, 6.881, 9.268], [7.386, 8.302, 9.005], [1.937, 4.058, 9.457], [7.944, 9.584, 11.187], [5.408, 3.419, 7.56], [9.9, 5.67, 8.262], [2.113, 9.402, 12.097], [4.603, 9.029, 13.488], [10.489, 1.35, 7.545], [3.357, 1.663, 6.265], [1.946, 5.279, 10.563], [8.288, 2.269, 6.625], [0.797, 4.79, 11.642], [3.352, 5.675, 11.152], [7.614, 2.783, 15.184], [7.774, 8.035, 10.532], [9.252, 4.658, 5.775], [2.946, 2.609, 7.546], [0.332, 9.541, 6.114], [0.734, 9.142, 12.886], [2.288, 4.052, 7.874], [7.985, 3.82, 6.306], [8.599, 2.178, 9.261], [7.32, 3.23, 11.411], [4.647, 9.438, 7.346], [2.798, 10.298, 9.393], [0.233, 6.815, 6.092], [1.908, 10.267, 8.064], [6.268, 4.406, 8.55], [8.918, 1.454, 7.863], [4.84, 5.424, 5.942], [1.031, 3.432, 14.877], [10.433, 8.205, 8.341], [2.475, 0.45, 12.517], [6.559, 3.854, 10.062], [7.622, 9.087, 7.62], [9.249, 7.293, 10.48], [4.16, 0.255, 6.492], [5.475, 5.844, 8.517], [10.53, 3.456, 12.016], [4.175, 7.852, 7.098], [10.364, 5.351, 6.73], [8.543, 8.26, 6.567], [1.026, 4.237, 6.873], [6.19, 2.977, 15.833], [6.23, 3.098, 17.482], [4.233, 2.712, 5.348], [7.128, 1.559, 11.63], [5.255, 3.833, 5.964], [8.466, 4.694, 19.433], [7.093, 1.139, 23.148], [7.408, 2.943, 19.118], [7.096, 4.638, 23.158], [1.842, 1.137, 23.148], [3.158, 10.277, 17.206], [3.137, 9.879, 22.779], [3.188, 8.132, 18.792], [7.227, 6.418, 18.977], [9.863, 2.887, 21.388], [5.934, 1.2, 19.467], [8.365, 0.78, 18.671], [9.993, 0.968, 15.918], [9.534, 8.139, 23.2], [7.141, 6.385, 21.196], [4.673, 4.73, 17.709], [5.963, 4.613, 19.468], [7.138, 9.888, 21.19], [2.135, 6.446, 19.047], [0.753, 1.064, 19.576], [3.31, 4.757, 19.276], [6.003, 8.085, 19.601], [7.142, 2.895, 21.194], [0.717, 6.424, 17.464], [9.968, 4.626, 18.02], [1.89, 6.383, 21.196], [3.14, 2.882, 22.782], [7.094, 8.14, 23.149], [6.999, 9.814, 19.107], [8.872, 2.972, 17.713], [8.389, 9.885, 22.774], [4.61, 9.881, 21.388], [0.476, 1.136, 21.674], [8.39, 2.885, 22.778], [8.374, 8.341, 18.815], [8.39, 6.386, 22.781], [3.138, 6.38, 22.783], [0.475, 8.136, 21.675], [4.283, 8.133, 23.206], [4.625, 1.086, 17.729], [4.288, 4.631, 23.208], [0.913, 2.914, 17.807], [5.724, 8.133, 21.678], [0.693, 8.063, 19.506], [4.612, 6.383, 21.395], [10.127, 1.321, 17.822], [1.841, 8.132, 23.151], [0.478, 4.636, 21.678], [3.669, 2.886, 17.549], [2.068, 9.853, 19.049], [9.534, 1.133, 23.199], [9.861, 9.887, 21.383], [10.598, 4.274, 15.925], [4.282, 1.128, 23.201], [1.892, 2.892, 21.195], [3.289, 1.067, 19.335], [0.753, 4.758, 19.565], [4.011, 9.835, 14.716], [1.463, 6.159, 15.548], [5.729, 4.635, 21.682], [5.883, 6.367, 17.484], [2.321, 2.892, 19.154], [6.762, 4.139, 12.613], [4.614, 2.885, 21.395], [1.888, 9.884, 21.192], [9.537, 4.634, 23.202], [5.723, 1.133, 21.676], [5.99, 9.978, 17.361], [9.882, 8.047, 17.607], [1.845, 4.635, 23.156], [8.726, 6.22, 17.448], [9.862, 6.386, 21.392], [7.819, 0.458, 15.704], [5.33, 7.672, 14.018], [8.709, 4.588, 14.652], [1.823, 2.065, 15.027], [5.253, 4.248, 15.452], [5.344, 1.588, 15.696], [9.277, 8.229, 13.642], [9.262, 8.769, 15.837], [0.582, 9.814, 17.618], [1.52, 10.253, 15.364], [5.176, 5.89, 12.418], [3.177, 5.962, 16.989], [2.132, 7.957, 15.438], [10.247, 6.391, 14.434], [4.341, 8.166, 16.601], [9.44, 0.91, 10.716], [3.81, 2.714, 14.335], [2.205, 4.542, 14.537]]}, "notes_on_the_results": {"known_limit": "Where our DFT code holds a lanthanide's 4f shell in the core, it uses pslibrary's PAW files with an added f projector. That projector was set by agreement with VASP, so a repeat in VASP isn't wholly independent. "}, "run_times": ["melt and quench of 2 cells with the learned potential PET-MAD, 64 runs (162 atoms): 2,072 to 5,404 s each on 4 vCPUs (AMD EPYC, Intel Xeon).", "r²SCAN relaxation in our DFT code, 126 runs (162 atoms): 146 to 1,388 s each on 16 vCPUs (AMD EPYC, Intel Xeon).", "HSE06 single point in our DFT code, 4 runs (162 atoms): 453 to 1,267 s each on 16 vCPUs (AMD EPYC, Intel Xeon)."]}